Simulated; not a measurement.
{"series": "Guests put into the same voids of amorphous Cu₅₀Ta₅₀, in which only the guest changes", "guest": "Au", "host": "amorphous Cu₅₀Ta₅₀", "what": "One extra Au atom, put in turn into each cell's roomiest void and the roomiest that lies 4.5 Å or more from that, and the lowest way that was found out of the place in which it comes to rest. That can be the site of a host atom, which it has pushed away. These are single hops, often uphill or with neighbours moving too, and not a path across the film.", "method": "Plane-wave PAW DFT in our DFT code, in neutral cells at the host's own lattice, with a Gaussian smearing of 0.1 eV and no vibrational terms. r²SCAN relaxed the atoms to about 0.025 eV/Å, and ran climbing-image elastic bands to 0.06, at the one k-point (¼, ¼, ¼) and without the program's default test that a top has only one unstable direction. Its energies are single points with a search for lower electronic states, on a shifted 2×2×2 mesh, with a smooth cutoff centred on 510 eV, and are extrapolated to no smearing. PBEsol and RPBE have the same structures, scaled to the host's volume in that functional, with no relaxation or search of their own, so a very low barrier can come out negative. They start from r²SCAN's state, or for a foreign guest from V to Ni afresh, with a moment on it.", "search": "The learned potential PET-MAD-S 1.6 let the guest fall, up to six times, to any lower state that it found within 2 Å or behind a barrier under 0.3 eV. It then pulled it in up to 16 directions until it rested in a well 2 Å or more away, and relaxed up to six of those paths. r²SCAN ran up to four of the lowest. From r²SCAN's start, another learned potential then made bands to up to 32 points around the guest, and r²SCAN ran up to three of the lowest. Where r²SCAN met a lower start, both searches proposed again from there, for up to six rounds in all. r²SCAN's lowest band from the last start that moves the guest 1.8 Å or more is given, with any that ends in a well preferred.", "definitions": "The solution energy is the cell's with the guest, less the host's and that of an atom of the guest's element. Where the host relaxed to a lower state once the guest was taken out, that state is the reference (host_settled_by_eV). The barrier is the path's top over its start, and the top over the element is the sum of those two. Any settling of the glass along the path counts in its top and end. An element's reference is its crystal, relaxed in each functional: face-centred cubic Au. A rate is (kT/h) exp(−barrier/kT), with that prefactor assumed, for a guest that is already at the start. It ignores the hop back, and so is no rate of diffusion. Neighbours lie within 0.45 Å of the sum of the two covalent radii. Charges and volumes are Bader's, and are null where the program warned of unstable basins at or beside the guest, and for Be, whose charges proved erratic. Moments are Hirshfeld's, and in a host that is otherwise no magnet a small one on the cell alone may be an artefact. atoms_near lists those within 3.6 Å of the guest, by their x, y and z from it in Å. band is at the one k-point, and gives each image's distance of the guest from its start in Å, and its energy in eV. Of the other bands, an unfinished one was usually stopped as too high, so its top is no saddle, and one to no well ends under 0.05 eV below its top. band's_warnings are the program's own codes. estimated_change_at_a_relaxed_volume_eV comes from the pressures and the bulk modulus, and isn't included in any value.", "lab_check": "This missed its check. In 16 scored cases in glasses of metals alone, the main method's mean barrier was on average 48% from the measured activation energy of diffusion (Hahn et al., 1987; Dörner and Mehrer, 1991; Sharma et al., 1994; Faupel et al., 2003; Rigoni et al., 2024), and too low in all, where our mark was 20%. So these single hops' barriers and rates shouldn't be taken for those of long-range diffusion. Changes between guests in one glass were off by a mean of 0.18 eV, or 65% of their measured size, and 8 of the 8 over 0.3 eV had the right sign. Ag's mean barrier in CuZr was 32% over a doubtful measurement that we had set aside beforehand. No solution energy was checked.", "known_errors": "Sites differ, so in nitrides and carbides a case's mean solution energy has a standard error of about 0.24 eV (34% of its typical size), and its mean barrier one of 0.23 eV (18%). In other hosts those are 0.16 eV (26%) and 0.18 eV (16%). A missed path leaves a barrier too high, and a missed site leaves a solution energy too high and usually its barrier too low. A settling of the glass that no run exposed counts as binding, and leaves a solution energy too low. The later rounds of the search lowered the first round's top by over 0.1 eV in 161 of 791 voids. In 5% of hops the motion across the top is chiefly the host's, so the barrier of the guest's own step may differ. In 15 cases, a search twice as hard from another seed moved 90 solution energies by a mean of 0.24 eV (31% of their mean size): 22 down and 14 up by over 0.1 eV, and at worst by 2.0. It moved 88 barriers by a mean of 0.29 eV (22% of their mean size): 22 down and 24 up by over 0.1 eV, and at worst by 2.5. It moved those 15 cases' mean barriers by a mean of 0.16 eV (12% of their mean size). Going from the one k-point to the mesh moved 1309 barriers of voids and vacancies by a mean of 0.05 eV (5% of their mean size), and a 3×3×3 mesh then moved 16 voids' barriers by a mean of 0.02 eV (1% of their mean size). VASP's r²SCAN, on the same structures, differed from 23 barriers by a mean of 0.005 eV (0.5% of their mean size). The test of a top's order left 13 voids' barriers unchanged, 12 of them in metallic glasses. Three more, in trial cells of nitrides, gave no comparison, as the repeat found a lower start. No larger cell was tried.", "the_host": {"cells": "3 periodic cells with no surface, chosen from four or five for a low energy and no strong Bragg peak, though so small a cell can be partly ordered or demixed. Learned potentials quenched them from the melt (NEP89, under 1 GPa, at about 2 K/ps; PET-MAD-S 1.6 at about 50 K/ps). The learned PET-MAD-S 1.6 annealed each briefly and kept whichever of 550 or more local disturbances, swaps of unlike atoms among them, lowered it, and r²SCAN relaxed it to about zero stress. Such a glass can still settle further, and a deposited film can be more porous, less pure or crystalline.", "atoms_in_a_cell": {"Cu": 50, "Ta": 50}, "in_r²SCAN_without_spin": {"density_g_cm3": 13.54, "one_cell's_rough_bulk_modulus_GPa": 190, "states_at_the_Fermi_level_per_eV_and_atom": 0.66}}, "over_the_voids": {"solution_energy_eV": {"count": 6, "mean": {"r²SCAN": 0.26, "PBEsol": 0.22, "RPBE": 0.3}, "r²SCAN's_range": [-0.48, 0.84], "r²SCAN's_standard_error": 0.2, "methods'_agreement_beyond_0.05_eV": {"on_each_member's_sign": {"agree": 6, "disagree": 0}, "on_each_pair's_order": {"agree": 12, "disagree": 0, "too_close_to_tell": 3}}}, "barrier_eV": {"count": 6, "mean": {"r²SCAN": 1.38, "PBEsol": 1.36, "RPBE": 1.25}, "r²SCAN's_range": [0.98, 2.0], "r²SCAN's_standard_error": 0.16, "methods'_agreement_beyond_0.05_eV": {"on_each_member's_sign": {"agree": 6, "disagree": 0}, "on_each_pair's_order": {"agree": 13, "disagree": 0, "too_close_to_tell": 2}}}, "top_over_the_element_eV": {"count": 6, "mean": {"r²SCAN": 1.64, "PBEsol": 1.58, "RPBE": 1.55}, "r²SCAN's_range": [1.19, 2.23], "r²SCAN's_standard_error": 0.15, "methods'_agreement_beyond_0.05_eV": {"on_each_member's_sign": {"agree": 6, "disagree": 0}, "on_each_pair's_order": {"agree": 12, "disagree": 1, "too_close_to_tell": 2}}}}, "voids": [{"cell": 1, "took_the_site_of_a_host_atom": "Cu", "solution_energy_eV": {"r²SCAN": 0.84, "PBEsol": 0.83, "RPBE": 0.86}, "barrier_eV": {"r²SCAN": 1.39, "PBEsol": 1.4, "RPBE": 1.26}, "top_over_the_element_eV": {"r²SCAN": 2.23, "PBEsol": 2.22, "RPBE": 2.12}, "end_over_start_eV": {"r²SCAN": 0.87, "PBEsol": 0.85, "RPBE": 0.69}, "log10_of_the_hop's_rate_per_s": {"100 °C": {"r²SCAN": -5.9, "PBEsol": -6.0, "RPBE": -4.1, "spread": 1.9}, "400 °C": {"r²SCAN": 2.7, "PBEsol": 2.7, "RPBE": 3.7, "spread": 1.0}}, "in_r²SCAN": {"start's_distance_from_the_void_Å": 1.8, "at_the_start": {"neighbours": {"Cu": {"count": 7, "shortest_Å": 2.59, "mean_Å": 2.67}, "Ta": {"count": 7, "shortest_Å": 2.81, "mean_Å": 3.08}}, "charge_e": -1.0, "volume_Å³": 19.6, "moment_μB": 0.0, "atoms_near": "Cu 1.04 -0.73 2.25; Cu -1.07 -2.34 -0.28; Cu 0.26 0.72 -2.47; Cu -1.59 1.60 -1.44; Cu 2.43 0.87 0.77; Cu 2.25 0.23 -1.53; Cu -1.64 2.13 0.79; Ta -2.07 -0.26 1.89; Ta 0.74 2.70 -0.47; Ta 2.27 -1.92 -0.04; Ta -2.81 -0.47 -0.84; Ta 0.66 1.77 2.36; Ta 0.21 -2.23 -2.57; Ta -0.58 -2.72 2.14"}, "host_atoms_displaced_over_1_Å_at_the_start": {"Cu": 1}, "rise_in_the_cell's_pressure_on_insertion_GPa": 2.42, "estimated_change_at_a_relaxed_volume_eV": {"solution_energy": -0.14, "barrier": -0.07}, "at_the_top": {"neighbours": {"Cu": {"count": 4, "shortest_Å": 2.53, "mean_Å": 2.6}, "Ta": {"count": 7, "shortest_Å": 2.7, "mean_Å": 2.95}}, "charge_e": -1.18, "volume_Å³": 20.4, "moment_μB": 0.0}, "moving_most_across_the_top": "Cu, 2.5 Å from the guest", "at_the_end": {"neighbours": {"Cu": {"count": 3, "shortest_Å": 2.55, "mean_Å": 2.6}, "Ta": {"count": 7, "shortest_Å": 2.63, "mean_Å": 2.79}}, "charge_e": -1.42, "volume_Å³": 20.3, "moment_μB": 0.0}, "jump_Å": 2.42, "neighbours_left_behind": 7, "other_atoms_that_moved_over_1_Å": ["Cu 2.5", "Cu 2.4", "Cu 2.4", "Ta 2.0"], "band": [[0.0, 0.0], [0.2, 0.06], [0.5, 0.05], [0.7, 0.44], [1.2, 1.02], [1.6, 1.28], [1.9, 1.19], [2.1, 1.13], [2.2, 1.07], [2.3, 0.93], [2.4, 0.74]], "other_bands'_tops_eV": ["1.90 (unfinished)", "2.06 (unfinished)", "2.43 (unfinished)"], "moved_with_spin": false, "rise_in_the_cell's_pressure_from_start_to_top_GPa": 0.54}}, {"cell": 1, "solution_energy_eV": {"r²SCAN": 0.8, "PBEsol": 0.7, "RPBE": 0.7}, "barrier_eV": {"r²SCAN": 0.98, "PBEsol": 0.91, "RPBE": 0.73}, "top_over_the_element_eV": {"r²SCAN": 1.78, "PBEsol": 1.61, "RPBE": 1.43}, "end_over_start_eV": {"r²SCAN": 0.53, "PBEsol": 0.49, "RPBE": 0.43}, "log10_of_the_hop's_rate_per_s": {"100 °C": {"r²SCAN": -0.3, "PBEsol": 0.6, "RPBE": 3.0, "spread": 3.3}, "400 °C": {"r²SCAN": 5.8, "PBEsol": 6.3, "RPBE": 7.7, "spread": 1.9}}, "in_r²SCAN": {"start's_distance_from_the_void_Å": 0.7, "at_the_start": {"neighbours": {"Cu": {"count": 5, "shortest_Å": 2.49, "mean_Å": 2.6}, "Ta": {"count": 6, "shortest_Å": 2.55, "mean_Å": 2.82}}, "charge_e": -1.25, "volume_Å³": 19.5, "moment_μB": 0.0, "atoms_near": "Cu -1.80 1.21 -1.21; Cu 0.34 2.42 -0.57; Cu 0.82 -1.00 2.17; Ta 1.79 -1.79 -0.33; Ta -1.07 1.43 1.99; Cu 2.38 0.99 -0.94; Cu 0.56 0.94 -2.52; Ta -0.80 -1.42 -2.27; Ta -2.67 -0.73 0.50; Ta -0.61 -2.95 0.35; Ta 1.86 1.45 1.95"}, "host_atoms_displaced_over_1_Å_at_the_start": {"Ta": 1}, "rise_in_the_cell's_pressure_on_insertion_GPa": 2.42, "estimated_change_at_a_relaxed_volume_eV": {"solution_energy": -0.14, "barrier": -0.05}, "at_the_top": {"neighbours": {"Cu": {"count": 3, "shortest_Å": 2.5, "mean_Å": 2.69}, "Ta": {"count": 7, "shortest_Å": 2.51, "mean_Å": 2.8}}, "charge_e": -1.38, "volume_Å³": 20.6, "moment_μB": 0.0, "atoms_near": "Cu 1.69 -0.10 1.84; Ta -2.44 0.34 0.46; Cu -0.97 1.93 -1.39; Ta 2.46 -0.18 -0.85; Ta 0.55 -2.57 -0.22; Ta -0.27 2.26 1.63; Ta 0.31 -0.64 -2.79; Cu 1.20 2.68 -0.62; Ta -0.88 -0.35 2.93; Ta -2.02 -1.90 -1.44"}, "moving_most_across_the_top": "the guest", "at_the_end": {"neighbours": {"Cu": {"count": 2, "shortest_Å": 2.47, "mean_Å": 2.6}, "Ta": {"count": 9, "shortest_Å": 2.55, "mean_Å": 2.9}}, "charge_e": -1.5, "volume_Å³": 21.0, "moment_μB": 0.0}, "jump_Å": 2.22, "neighbours_left_behind": 5, "other_atoms_that_moved_over_1_Å": ["Ta 1.5"], "band": [[0.0, 0.0], [0.4, 0.41], [0.9, 0.81], [1.2, 0.98], [1.7, 0.84], [2.0, 0.63], [2.2, 0.52]], "other_bands'_tops_eV": ["0.98", "1.11", "1.46", "0.88 (to no well)", "1.30 (unfinished)"], "moved_with_spin": false, "rise_in_the_cell's_pressure_from_start_to_top_GPa": 0.4}}, {"cell": 2, "took_the_site_of_a_host_atom": "Cu", "solution_energy_eV": {"r²SCAN": 0.11, "PBEsol": 0.09, "RPBE": 0.21}, "barrier_eV": {"r²SCAN": 1.67, "PBEsol": 1.64, "RPBE": 1.56}, "top_over_the_element_eV": {"r²SCAN": 1.78, "PBEsol": 1.73, "RPBE": 1.77}, "end_over_start_eV": {"r²SCAN": 0.64, "PBEsol": 0.68, "RPBE": 0.56}, "log10_of_the_hop's_rate_per_s": {"100 °C": {"r²SCAN": -9.7, "PBEsol": -9.3, "RPBE": -8.2, "spread": 1.5}, "400 °C": {"r²SCAN": 0.6, "PBEsol": 0.9, "RPBE": 1.5, "spread": 0.9}}, "in_r²SCAN": {"start's_distance_from_the_void_Å": 1.7, "at_the_start": {"neighbours": {"Cu": {"count": 10, "shortest_Å": 2.68, "mean_Å": 2.83}, "Ta": {"count": 4, "shortest_Å": 2.77, "mean_Å": 2.99}}, "charge_e": -0.77, "volume_Å³": 20.2, "moment_μB": 0.0, "atoms_near": "Cu 1.63 -0.55 -2.06; Cu 0.89 -2.38 -0.93; Cu 1.31 -0.29 2.40; Ta 0.57 2.12 1.69; Cu 0.03 0.96 -2.60; Cu -2.45 -1.26 -0.33; Cu -0.98 -1.38 -2.26; Cu -2.27 0.71 -1.67; Cu -0.97 -0.10 2.77; Cu 2.80 0.67 0.63; Ta -0.93 2.66 -0.88; Cu 2.37 -1.65 0.70; Ta -2.61 1.00 1.03; Ta 1.98 2.18 -1.37; Cu 0.15 -2.50 2.24; Cu -1.09 -3.24 -0.26; Cu -2.18 -2.09 1.94"}, "host_atoms_displaced_over_1_Å_at_the_start": {"Cu": 4}, "rise_in_the_cell's_pressure_on_insertion_GPa": 2.08, "estimated_change_at_a_relaxed_volume_eV": {"solution_energy": -0.11, "barrier": -0.03}, "at_the_top": {"neighbours": {"Cu": {"count": 8, "shortest_Å": 2.36, "mean_Å": 2.61}, "Ta": {"count": 4, "shortest_Å": 2.84, "mean_Å": 3.16}}, "charge_e": -0.76, "volume_Å³": 19.0, "moment_μB": 0.0, "atoms_near": "Cu 1.31 -0.77 -1.80; Cu -1.93 1.19 -0.82; Cu 0.99 -0.20 2.27; Cu -1.55 0.51 1.90; Cu 2.02 -1.63 0.42; Cu 0.95 2.54 -0.45; Cu -0.05 1.12 -2.54; Ta -0.40 -2.37 1.51; Ta -2.72 -1.04 -0.12; Cu 2.86 0.67 0.05; Ta -1.64 -1.13 -2.74; Cu 0.00 2.33 2.52; Ta -0.71 -3.27 -1.01; Cu 2.20 2.00 1.89"}, "moving_most_across_the_top": "Cu, 2.4 Å from the guest", "at_the_end": {"neighbours": {"Cu": {"count": 7, "shortest_Å": 2.43, "mean_Å": 2.66}, "Ta": {"count": 4, "shortest_Å": 2.69, "mean_Å": 2.79}}, "charge_e": -1.01, "volume_Å³": 19.7, "moment_μB": 0.0}, "jump_Å": 3.33, "neighbours_left_behind": 12, "other_atoms_that_moved_over_1_Å": ["Cu 2.6", "Cu 2.6", "Cu 2.4"], "band": [[0.0, 0.0], [0.5, 0.36], [1.0, 0.93], [1.3, 0.99], [1.6, 0.67], [1.8, 0.55], [2.2, 1.18], [2.6, 1.68], [3.0, 1.32], [3.3, 0.79], [3.3, 0.64]], "other_bands'_tops_eV": ["1.80 (unfinished)", "1.91 (unfinished)", "2.15 (unfinished)", "2.57 (unfinished)", "2.81 (unfinished)"], "moved_with_spin": false, "rise_in_the_cell's_pressure_from_start_to_top_GPa": 0.31}}, {"cell": 2, "took_the_site_of_a_host_atom": "Cu", "solution_energy_eV": {"r²SCAN": 0.19, "PBEsol": 0.14, "RPBE": 0.29}, "barrier_eV": {"r²SCAN": 1.0, "PBEsol": 1.11, "RPBE": 0.98}, "top_over_the_element_eV": {"r²SCAN": 1.19, "PBEsol": 1.25, "RPBE": 1.27}, "end_over_start_eV": {"r²SCAN": 0.74, "PBEsol": 0.75, "RPBE": 0.62}, "log10_of_the_hop's_rate_per_s": {"100 °C": {"r²SCAN": -0.7, "PBEsol": -2.1, "RPBE": -0.3, "spread": 1.8}, "400 °C": {"r²SCAN": 5.6, "PBEsol": 4.8, "RPBE": 5.8, "spread": 1.0}}, "in_r²SCAN": {"start's_distance_from_the_void_Å": 2.8, "at_the_start": {"neighbours": {"Cu": {"count": 6, "shortest_Å": 2.51, "mean_Å": 2.73}, "Ta": {"count": 6, "shortest_Å": 2.69, "mean_Å": 2.9}}, "charge_e": -1.17, "volume_Å³": 20.3, "moment_μB": 0.0, "atoms_near": "Cu 0.86 -0.59 -2.28; Cu -1.62 -1.63 1.17; Cu -2.56 0.48 0.19; Ta 2.57 0.70 -0.40; Ta -0.75 2.64 0.02; Cu 1.14 1.82 1.79; Ta 0.91 -1.61 2.12; Cu 0.94 1.95 -1.93; Ta -1.03 0.76 2.65; Cu 2.22 -1.93 -0.37; Ta -1.56 -1.99 -1.60; Cu 0.19 -3.17 0.02; Ta -1.60 0.49 -2.72"}, "host_atoms_displaced_over_1_Å_at_the_start": {"Cu": 3}, "rise_in_the_cell's_pressure_on_insertion_GPa": 2.14, "estimated_change_at_a_relaxed_volume_eV": {"solution_energy": -0.11, "barrier": -0.07}, "at_the_top": {"neighbours": {"Cu": {"count": 6, "shortest_Å": 2.42, "mean_Å": 2.74}, "Ta": {"count": 4, "shortest_Å": 2.7, "mean_Å": 2.79}}, "charge_e": -0.99, "volume_Å³": 20.8, "moment_μB": 0.0, "atoms_near": "Cu -0.13 -0.92 -2.24; Cu 0.57 1.77 1.76; Ta 0.37 -1.99 1.79; Ta -1.21 2.45 -0.22; Cu 0.43 1.71 -2.19; Ta 2.37 0.19 -1.51; Cu -2.07 -1.79 0.79; Cu 1.63 -2.22 -0.75; Ta -1.55 0.56 2.40; Cu -2.95 0.25 -0.21; Cu 2.97 -0.92 0.94; Cu -0.42 -3.46 -0.29"}, "moving_most_across_the_top": "the guest", "at_the_end": {"neighbours": {"Cu": {"count": 6, "shortest_Å": 2.52, "mean_Å": 2.64}, "Ta": {"count": 5, "shortest_Å": 2.67, "mean_Å": 2.99}}, "charge_e": -0.97, "volume_Å³": 20.1, "moment_μB": 0.0}, "jump_Å": 2.36, "neighbours_left_behind": 6, "other_atoms_that_moved_over_1_Å": ["Cu 2.8", "Cu 2.7", "Ta 2.4"], "band": [[0.0, 0.0], [0.2, 0.26], [0.3, 0.77], [0.7, 1.04], [1.3, 0.95], [1.4, 0.97], [1.7, 0.7], [1.8, 0.5], [2.0, 0.66], [2.2, 0.72], [2.4, 0.68]], "band's_warnings": ["neb_end_point"], "other_bands'_tops_eV": ["1.04", "1.56 (unfinished)", "1.65 (unfinished)", "3.15 (unfinished)", "1.65 (unfinished)"], "moved_with_spin": false, "rise_in_the_cell's_pressure_from_start_to_top_GPa": 0.57}}, {"cell": 3, "took_the_site_of_a_host_atom": "Cu", "solution_energy_eV": {"r²SCAN": -0.48, "PBEsol": -0.5, "RPBE": -0.37}, "barrier_eV": {"r²SCAN": 2.0, "PBEsol": 1.95, "RPBE": 1.89}, "top_over_the_element_eV": {"r²SCAN": 1.51, "PBEsol": 1.46, "RPBE": 1.52}, "end_over_start_eV": {"r²SCAN": 0.63, "PBEsol": 0.53, "RPBE": 0.51}, "log10_of_the_hop's_rate_per_s": {"100 °C": {"r²SCAN": -14.1, "PBEsol": -13.5, "RPBE": -12.7, "spread": 1.4}, "400 °C": {"r²SCAN": -1.8, "PBEsol": -1.5, "RPBE": -1.0, "spread": 0.8}}, "in_r²SCAN": {"start's_distance_from_the_void_Å": 3.4, "at_the_start": {"neighbours": {"Cu": {"count": 4, "shortest_Å": 2.71, "mean_Å": 2.8}, "Ta": {"count": 8, "shortest_Å": 2.67, "mean_Å": 2.91}}, "charge_e": -1.28, "volume_Å³": 20.8, "moment_μB": 0.0, "atoms_near": "Ta 0.79 -0.90 2.39; Cu 1.26 -0.25 -2.39; Ta -2.01 0.18 -1.82; Cu 2.50 -1.05 -0.24; Cu -0.33 -2.02 -1.80; Ta 0.11 2.03 2.00; Ta 0.16 2.33 -1.70; Ta -2.04 2.07 0.34; Ta -1.41 -2.39 1.06; Ta 2.48 1.63 -0.52; Cu 1.01 -2.86 0.17; Cu 2.70 0.61 1.67; Ta -2.06 -0.07 2.53; Cu -3.51 -0.35 0.23"}, "host_atoms_displaced_over_1_Å_at_the_start": {"Cu": 6}, "rise_in_the_cell's_pressure_on_insertion_GPa": 1.95, "estimated_change_at_a_relaxed_volume_eV": {"solution_energy": -0.09, "barrier": -0.06}, "at_the_top": {"neighbours": {"Cu": {"count": 4, "shortest_Å": 2.46, "mean_Å": 2.64}, "Ta": {"count": 6, "shortest_Å": 2.67, "mean_Å": 2.95}}, "charge_e": -1.11, "volume_Å³": 20.9, "moment_μB": 0.0, "atoms_near": "Cu 0.46 -1.21 -2.09; Cu 1.92 -1.22 1.05; Cu -1.13 -2.21 -0.46; Ta 1.80 1.78 0.87; Ta -2.64 0.16 -0.51; Ta -0.54 2.62 -0.36; Ta -0.23 -0.84 2.79; Cu 1.48 1.63 -2.14; Ta -1.20 0.87 -2.88; Cu 0.26 -3.07 1.26; Ta 3.15 -0.48 -1.30; Cu 1.88 0.51 2.97; Ta -0.72 1.94 2.94"}, "moving_most_across_the_top": "the guest", "at_the_end": {"neighbours": {"Cu": {"count": 5, "shortest_Å": 2.55, "mean_Å": 2.68}, "Ta": {"count": 7, "shortest_Å": 2.71, "mean_Å": 2.97}}, "charge_e": -1.2, "volume_Å³": 20.4, "moment_μB": 0.0}, "jump_Å": 2.4, "neighbours_left_behind": 5, "other_atoms_that_moved_over_1_Å": ["Cu 2.5", "Cu 2.2", "Ta 2.2", "Cu 1.9", "Ta 1.5"], "band": [[0.0, 0.0], [0.1, 0.15], [0.4, 0.8], [0.8, 1.51], [1.4, 1.99], [1.8, 1.79], [2.1, 1.44], [2.4, 1.05], [2.4, 0.95], [2.4, 0.78], [2.4, 0.67]], "other_bands'_tops_eV": ["1.99", "2.37", "2.42 (unfinished)", "3.31 (unfinished)"], "moved_with_spin": false, "rise_in_the_cell's_pressure_from_start_to_top_GPa": 0.56}}, {"cell": 3, "took_the_site_of_a_host_atom": "Cu", "solution_energy_eV": {"PBEsol": 0.09}, "barrier_eV": {"PBEsol": 1.14, "RPBE": 1.09}, "top_over_the_element_eV": {"RPBE": 1.22}, "end_over_start_eV": {"PBEsol": -0.41}, "log10_of_the_hop's_rate_per_s": {"100 °C": {"r²SCAN": -3.7, "PBEsol": -2.5, "RPBE": -1.9, "spread": 1.8}, "400 °C": {"r²SCAN": 4.0, "PBEsol": 4.6, "RPBE": 5.0, "spread": 1.0}}, "in_r²SCAN": {"start's_distance_from_the_void_Å": 1.7, "at_the_start": {"neighbours": {"Cu": {"count": 6, "shortest_Å": 2.66, "mean_Å": 2.85}, "Ta": {"count": 7, "shortest_Å": 2.64, "mean_Å": 2.9}}, "charge_e": -1.21, "volume_Å³": 20.7, "moment_μB": 0.0, "atoms_near": "Ta 0.72 -0.92 2.36; Cu 1.05 -0.33 -2.43; Cu 2.43 -1.07 -0.33; Ta -2.02 0.17 -1.83; Cu -0.43 -2.09 -1.77; Ta 0.16 2.29 -1.67; Ta 0.09 2.04 2.03; Cu 2.40 1.42 -0.79; Ta -2.03 2.05 0.38; Ta -1.49 -2.42 1.02; Cu 2.59 0.75 1.43; Cu 0.97 -2.89 0.16; Ta -2.12 -0.12 2.54; Cu -3.50 -0.43 0.23"}, "host_atoms_displaced_over_1_Å_at_the_start": {"Cu": 3, "Ta": 1}, "rise_in_the_cell's_pressure_on_insertion_GPa": 2.22, "estimated_change_at_a_relaxed_volume_eV": {"solution_energy": -0.12, "barrier": -0.03}, "at_the_top": {"neighbours": {"Cu": {"count": 4, "shortest_Å": 2.48, "mean_Å": 2.51}, "Ta": {"count": 6, "shortest_Å": 2.7, "mean_Å": 3.07}}, "charge_e": -0.97, "volume_Å³": 20.8, "moment_μB": 0.0, "atoms_near": "Cu 0.69 1.84 1.51; Cu 2.02 -1.24 0.76; Cu 0.63 -1.17 -2.14; Cu -1.02 -2.25 -0.66; Ta -2.61 0.03 -0.71; Ta -0.41 2.64 -0.60; Ta -0.01 -0.68 2.92; Ta 2.73 1.58 -0.10; Cu 0.40 -2.96 1.18; Cu 1.52 1.46 -2.46; Ta -1.24 0.70 -3.00; Cu 2.33 0.56 2.43; Ta -2.66 1.86 1.32"}, "moving_most_across_the_top": "the guest", "at_the_end": {"neighbours": {"Cu": {"count": 5, "shortest_Å": 2.53, "mean_Å": 2.64}, "Ta": {"count": 7, "shortest_Å": 2.74, "mean_Å": 2.91}}, "charge_e": -1.24, "volume_Å³": 19.9, "moment_μB": 0.0}, "jump_Å": 2.5, "neighbours_left_behind": 7, "other_atoms_that_moved_over_1_Å": ["Cu 2.8", "Cu 2.5", "Ta 2.3", "Cu 2.3", "Ta 2.1", "Cu 1.8", "Cu 1.5"], "band": [[0.0, 0.0], [0.0, -0.01], [0.1, 0.32], [1.2, 1.27], [2.2, 0.95], [2.2, 0.23], [2.3, 0.89], [1.9, 1.02], [2.0, 1.05], [2.3, 0.26], [2.5, -0.27]], "band's_warnings": ["neb_end_point"], "other_bands'_tops_eV": ["1.30", "1.81 (unfinished)", "2.19 (unfinished)"], "moved_with_spin": false, "rise_in_the_cell's_pressure_from_start_to_top_GPa": 0.29}}], "run_times": ["a search for paths on the learned potential PET-MAD-S 1.6 (101 atoms): 2,574 s on 16 vCPUs (Intel Xeon).", "r²SCAN relaxations and elastic bands in our DFT code, for a guest in a void, 12 runs (101 atoms): 51 to 135 s each on one H100.", "searches for saddles and their ends with a learned potential, and not DFT, 6 runs (101 atoms): 88 to 153 s each on one shared H100.", "searches for lower electronic states, and single points in r²SCAN, PBEsol and RPBE, in our DFT code, 7 runs (100 to 101 atoms): 58 to 203 s each on one H100.", "r²SCAN relaxation of an element's crystal in our DFT code (1 atoms): 7 s on 8 vCPUs (AMD EPYC).", "PBEsol relaxation of an element's crystal in our DFT code (1 atoms): 7 s on 8 vCPUs (AMD EPYC).", "RPBE relaxation of an element's crystal in our DFT code (1 atoms): 7 s on 8 vCPUs (AMD EPYC).", "searches for lower electronic states, and single points in r²SCAN, PBEsol and RPBE, in our DFT code, 2 runs (100 atoms): 49 to 52 s each on one H200."]}